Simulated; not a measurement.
{"formula": "PbY2O4", "space_group": "Fd-3m", "property": "relaxed structure and formation energy", "method": {"name": "r²SCAN", "program": "dft", "known_error": "On oxides and halides in our tests, it missed measured formation enthalpies by 0.07 eV per atom and volumes by 1% on average. Its competing phases and elements may have used any of our builds. Put on one zero, their energies agreed within 0.13 meV per atom in nine of ten, but about one magnetic run in fifty ended in another state."}, "notes": ["A learned potential took the relaxation's first steps, and DFT finished it. No distortion of lower symmetry was looked for, except any that an order of spins or orbitals brings, so the crystal may be unstable against one.", "The values with spin–orbit coupling rest on a further run, with no atom moved. All the others leave it out. In our tests on four compounds of Pb, formation energies lay 0.12 eV per atom below measured enthalpies on average without the coupling, and 0.03 below with it.", "The hull is built from a list of measured and predicted phases of these elements, in the same method. Most of those were relaxed by a learned potential and then loosely by DFT, which in a few left the potential's cell as it was.", "In our tests the cohesive energies of 22 transition metals missed by 0.4 eV per atom on average, and a compound carries its elements' errors in proportion.", "Without spin–orbit coupling, which lowers free atoms of Tl, Pb, Bi and Po, the cohesive energy is too high.", "The formation energy is relative to fcc Pb, hcp Y (ferromagnetic in r²SCAN, unlike the real metal; the moments lower that metal by about 40 meV per Y atom) and O₂ molecules.", "Our list of phases has no other structure of this formula, so none was compared.", "The gap in r²SCAN is typically 20 to 30% too narrow, by our tests.", "With spin–orbit coupling a gap in r²SCAN is usually too narrow, so it needn't be nearer the real one than the gap without."], "structure": {"origin_choice": 2, "cell": {"a": 9.803}, "sites": [["Pb", "8a", 0.125, 0.125, 0.125], ["Y", "16d", 0.5, 0.5, 0.5], ["O", "32e", 0.2678, 0.2678, 0.2678]], "relaxed_in": "r²SCAN", "before_relaxation": {"source": "a calculated one from the Open Quantum Materials Database", "space_group": "Fd-3m", "origin_choice": 2, "cell": {"a": 9.81}, "sites": [["Pb", "8a", 0.125, 0.125, 0.125], ["Y", "16d", 0.5, 0.5, 0.5], ["O", "32e", 0.2676, 0.2676, 0.2676]]}}, "values": {"formation_energy_eV_per_atom": -3.025, "energy_above_hull_meV_per_atom": 96, "cohesive_energy_eV_per_atom": 6.23, "band_gap_eV": 3.46, "gap_is_direct": false, "least_direct_gap_eV": 3.47, "density_g_per_cm3": 6.33, "volume_Å3_per_atom": 16.82, "magnetic_order": "none", "formation_energy_with_spin_orbit_eV_per_atom": -2.984, "band_gap_with_spin_orbit_eV": 2.89, "least_direct_gap_with_spin_orbit_eV": 3.07, "dimensions_of_bonding": 3, "is_polar": false, "nearest_neighbours_Å": {"Y–O": 2.29, "Pb–O": 2.43}, "neighbours": {"Pb": "4 O at 2.43 Å [PbO₄ tetrahedron]", "Y": "6 O at 2.29 Å [YO₆ octahedron, angles 81 to 99°]", "O": "3 Y at 2.29 Å and 1 Pb at 2.43 Å"}, "shortest_distances_of_other_pairs_Å": {"Y–Y": 3.47}, "lowest_mixture_of_other_formulas": [{"formula": "Y2O3", "space_group": "Ia-3", "share_of_atoms": 0.714, "formation_energy_eV_per_atom": -3.871, "structure_is_from": "the Materials Project"}, {"formula": "PbO", "space_group": "P4/nmm", "share_of_atoms": 0.286, "formation_energy_eV_per_atom": -1.248, "structure_is_from": "the Materials Project"}], "energy_above_that_mixture_meV_per_atom": 96}, "notes_on_the_results": {"notes": ["Through its 4 O, Pb shares corners with 12 Y. Through its 6 O, Y shares edges with 6 Y, and corners with 6 Pb.", "No moments survive from a start with parallel spins.", "The band gap is indirect, from a point near k = (1, 0.22, 0.2) to a point near k = (0.7, 0.7, 0). At their nearest, the two edges' k-points lie 0.08 Å⁻¹ apart. The least direct gap lies at a point near k = (0.78, 0.69, 0). Here k is in the reciprocal axes of the conventional cell."]}, "run_times": {"relaxation_and_ground_state": ["The learned potential PET-MAD, first guess at the structure, which DFT may not use (14 atoms): 9 s on 4 vCPUs (Intel Xeon).", "r²SCAN single point, 3 runs (14 atoms): from 3 s (3×3×3 k-mesh) to 9 s (4×4×4 k-mesh, spin-polarised) on 4 vCPUs (Intel Xeon), summing to 20 s.", "r²SCAN relaxation (14 atoms, 4×4×4 k-mesh, 5 steps): 9 s on 4 vCPUs (Intel Xeon).", "r²SCAN single point with band energies, 5 runs (14 atoms, 4×4×4 k-mesh): from 6 s (bands at 15 k-points) to 11 s (bands at 30 k-points) on 4 vCPUs (Intel Xeon), summing to 41 s.", "r²SCAN+SOC single point with band energies, 2 runs (14 atoms, 3×3×3 k-mesh): 5 s (with a search for the band edges over many further k-points) and 9 s (bands at 12 k-points) on 16 vCPUs (Intel Xeon).", "Together these used 9.0 vCPU-minutes."]}}